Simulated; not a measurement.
{"formula": "SnAs", "space_group": "I4mm", "property": "Bader charges", "method": {"name": "r²SCAN+rVV10, with Bader's analysis of the density", "program": "our DFT code", "known_error": "In our tests on over 100 crystals, our DFT code's and VASP's mean charges of an element differed by 0.01 e in the median, and by about 0.3 e at most, in perchlorates, where our DFT code's match a calculation with all the electrons."}, "notes": ["A Bader charge is not an oxidation state: in a salt it's usually smaller, and in an alloy it also counts how the atoms share the space.", "Our own script averages the atoms' charges, and gives any maximum of the density on a bond between two like atoms of a non-metal or metalloid to those atoms.", "Electrons between the atoms, as in an electride, count as an atom's unless the density has a maximum there.", "The values leave out spin–orbit coupling."], "structure": {"cell": {"a": 3.956, "c": 6.274}, "sites": [["Sn", "2a", 0, 0, 0], ["As", "2a", 0, 0, 0.4295]], "relaxed_in": "r²SCAN+rVV10", "starting_structure": "a calculated one from the Alexandria database"}, "values": {"mean_charges_e": {"Sn": 0.72, "As": -0.72}, "mean_basin_volumes_Å3": {"Sn": 22.7, "As": 26.4}}, "ground_state": {"method": "r²SCAN+rVV10", "program": "our DFT code", "energy_above_hull_meV_per_atom": 0, "magnetic_order": "none"}, "run_times": {"this_property": ["Our DFT code, r²SCAN+rVV10 single point with Bader charges (2 atoms, 17×17×17 k-mesh): 15 s on 4 vCPUs (AMD EPYC)."]}}